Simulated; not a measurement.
{"formula": "LaIrGeP", "space_group": "P4/nmm", "property": "Mössbauer parameters", "of": {"nucleus": "193Ir"}, "method": {"name": "r²SCAN", "program": "dft", "known_error": "These runs use's own PAW data, which differ from the ground state's."}, "notes": ["Spin–orbit coupling is left out, which can move the gradients at and beside Ir. In our tests it moved some heavy elements' by next to nothing, and Bi's in Bi₂Se₃ by over half."], "structure": {"origin_choice": 2, "cell": {"a": 4.19, "c": 9.531}, "sites": [["La", "2c", 0.25, 0.25, 0.3057], ["Ir", "2a", 0.75, 0.25, 0], ["Ge", "2c", 0.25, 0.25, 0.8674], ["P", "2c", 0.25, 0.25, 0.6254]], "relaxed_in": "r²SCAN", "starting_structure": "a calculated one from the Alexandria database"}, "values": {"sites": {"Ir": {"isomer_shift_mm_per_s": -0.71, "quadrupole_splitting_mm_per_s": 0.39, "Vzz_1e21_V_per_m2": 2.53, "asymmetry": 0, "Vzz_axis": "along c"}}}, "ground_state": {"method": "r²SCAN", "program": "dft", "energy_above_hull_meV_per_atom": 50, "magnetic_order": "none"}, "notes_on_the_results": {"notes": ["The parameters are for atoms at rest. Velocities are for the γ ray of 73 keV. The splitting has the sign of eQVzz, for the ground level's tabulated quadrupole moment Q of +751 mb (Stone, IAEA, INDC(NDS)-0833, 2021).", "By Löwdin's projections in the DFT code, Ir's d orbitals hold 8.09 electrons, and dxy + dx²−y² − (dxz + dyz)/2 − dz² is −0.18, with z along the axis of Vzz. These counts move charge from anions to cations, so they compare only between sites with like neighbours, and to about 0.03 electron. A positive imbalance makes Vzz more positive, but uneven p orbitals, which aren't counted, often outweigh it.", "The isomer shift is against Ir metal, from the density at the nucleus by a straight line that is fitted to the measured shifts of 7 sites. So few sites make the known error itself unsure, and five of them are complex ions, which we calculated in salts of our own choice."]}, "run_times": {"this_property": ["r²SCAN single point with electric field gradients (8 atoms, 2,352 k-points): 50 s on 4 vCPUs (Intel Xeon).", "r²SCAN single point with electric field gradients on a coarser k-mesh as a check (8 atoms, 1,152 k-points): 25 s on 4 vCPUs (Intel Xeon).", "r²SCAN single point (8 atoms, 576 k-points): 24 s on 4 vCPUs (AMD EPYC).", "Together these used 6.6 vCPU-minutes."]}}